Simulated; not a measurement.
{"material": "monolayer WSe₂ on PtTe", "family": "contacts to monolayer semiconductors", "design": {"channel": "WSe2", "contact": "PtTe", "face": null}, "system": "monolayer WSe₂ on PtTe", "channel": "WSe₂", "contact": "PtTe", "contact_structure": "rhombohedral", "contact_face": "(0001)", "method": "One unstrained sheet on a slab of the contact, relaxed in r²SCAN+rVV10 by our DFT code, with 0.1 eV of Gaussian smearing, from a structure that the learned potential PET-MAD had chosen and relaxed. The free sheet's HSE06 band edges, with spin–orbit shifts from r²SCAN in VASP, are placed by the electrostatic potential at the sheet's innermost atoms. The values are the cells' weighted mean.", "check_against_measurements": {"summary": "Against published spectra of 18 monolayers on clean conductors (such as those of Bruix et al.), hole barriers were 0.20 eV off (root mean square, and 0.64 at worst), and the change from one channel to another 0.13 eV off, while three monolayer transistors' electron barriers (Xing et al. and Liu et al.) were 0.16 to 0.63 eV under the calculated ones. The change from one contact to another is much less sure: in those spectra it was 0.23 eV off, no better than predicting no change (0.20), and in devices, mostly of thicker flakes that were calculated as one sheet, it was 0.34 eV off against 0.42, a gain that rests on one laboratory's series, with only 5 of 14 large calculated changes measured at half their size or more. One more measured contact gave no result, as its relaxation didn't settle. A later comparison, with one spectrum each of MoSSe, WSSe, PtTe₂, phosphorene, arsenene and PbI₂ (such as that of Sakano et al.), was worse: their hole barriers were 0.38 eV off (0.73 for phosphorene), and a change of channel 0.41 eV, against 0.73 for predicting none. Beyond those, only the dichalcogenides of Mo and W, PtSe₂, InSe and GaSe were compared. The other properties, the metallic compounds and most of the other contacts weren't.", "properties": {"electron barrier": {"bar": "missed, with an error of 0.23 eV in a change of contact in spectra, against 0.20 for predicting no change, though it met the bar in devices and, over all the spectra, for a change of channel", "least_change_taken_as_resolved": "0.45 eV"}, "hole barrier": {"bar": "missed, with an error of 0.23 eV in a change of contact in spectra, against 0.20 for predicting no change, though it met the bar in devices and, over all the spectra, for a change of channel", "least_change_taken_as_resolved": "0.45 eV"}}, "failed": {"a barrier's change between two contacts, against spectra": "an error in a change of 0.23 eV, against a bar of 0.40 and 0.20 for predicting no change, though it beat that against devices"}}, "limits": "This is an ideal, clean and static contact to an undoped sheet, unlike a metal that is evaporated straight onto one. The free sheet's edges are moved rigidly, which leaves out the contact's screening of the gap and the mixing of their states. Barriers read from transistors can be far lower. Only pure Fe, Co and Ni have spin, and no charge density wave is looked for, though a contact's free top layer can relax into one. The sheet can shift one thin slab's work function by up to about 0.3 eV.", "definitions": "The electron barrier is the sheet's conduction edge less the Fermi level, and the hole barrier the Fermi level less its valence edge. The spacing is between the two facing planes of atoms. The work of separation parts the two without letting either relax.", "free_sheet": {"structure": "2H", "lattice_A": [3.299, 3.299], "ionisation_energy_eV": 5.229, "electron_affinity_eV": 3.48}, "values": {"electron_barrier_eV": 1.25, "hole_barrier_eV": 0.499, "work_function_of_slab_underside_eV": 4.79, "vacuum_level_change_on_adding_sheet_eV": -0.049, "rigid_work_of_separation_J_per_m2": 0.329, "spacing_between_outer_planes_A": 3.482}, "cells": [{"contact_thickness": "2 layers", "contact_strains": [0.0008, 0.0008], "area_A2": 122.51, "weight": 1, "values": {"electron_barrier_eV": 1.25, "hole_barrier_eV": 0.499, "work_function_of_slab_underside_eV": 4.79, "vacuum_level_change_on_adding_sheet_eV": -0.049, "rigid_work_of_separation_J_per_m2": 0.329, "spacing_between_outer_planes_A": 3.482}, "largest_force_eV_per_A": 0.007, "structure_from_learned_potential": {"cell_A": [[-3.299, 11.427, 0.0], [-8.247, -8.57, 0.0], [0.0, 0.0, 31.691]], "symbols": ["W", "Se", "Se", "W", "Se", "Se", "W", "Se", "Se", "W", "Se", "Se", "W", "Se", "Se", "W", "Se", "Se", "W", "Se", "Se", "W", "Se", "Se", "W", "Se", "Se", "W", "Se", "Se", "W", "Se", "Se", "W", "Se", "Se", "W", "Se", "Se", "Te", "Te", "Te", "Te", "Te", "Te", "Te", "Te", "Te", "Pt", "Pt", "Pt", "Pt", "Pt", "Pt", "Pt", "Pt", "Pt", "Pt", "Pt", "Pt", "Pt", "Pt", "Pt", "Pt", "Pt", "Pt", "Te", "Te", "Te", "Te", "Te", "Te", "Te", "Te", "Te", "Te", "Te", "Te", "Te", "Te", "Te", "Te", "Te", "Te", "Pt", "Pt", "Pt", "Pt", "Pt", "Pt", "Pt", "Pt", "Pt", "Pt", "Pt", "Pt", "Pt", "Pt", "Pt", "Pt", "Pt", "Pt", "Te", "Te", "Te", "Te", "Te", "Te", "Te", "Te", "Te"], "positions_A": [[-7.719, -6.481, 22.994], [-7.719, -4.582, 24.667], [-7.706, -4.571, 21.335], [-9.366, -3.627, 23.002], [-9.375, -1.726, 24.675], [-9.354, -1.723, 21.343], [-11.018, -0.77, 23.0], [-11.02, 1.136, 24.667], [-11.018, 1.132, 21.334], [-6.064, -3.626, 23.012], [-6.067, -1.727, 24.691], [-6.057, -1.714, 21.368], [-7.718, -0.773, 23.026], [-7.728, 1.138, 24.686], [-7.716, 1.121, 21.362], [-9.373, 2.087, 23.006], [-9.372, 3.995, 24.664], [-9.366, 3.984, 21.33], [-4.418, -0.763, 23.03], [-4.417, 1.145, 24.69], [-4.431, 1.138, 21.367], [-6.076, 2.09, 23.024], [-6.073, 4.002, 24.674], [-6.075, 3.982, 21.341], [-7.722, 4.945, 22.999], [-7.714, 6.847, 24.669], [-7.71, 6.856, 21.338], [-1.121, -0.762, 23.002], [-1.117, 1.141, 24.667], [-1.131, 1.146, 21.333], [-2.773, 2.095, 23.01], [-2.772, 3.999, 24.669], [-2.775, 3.996, 21.336], [-4.424, 4.948, 23.0], [-4.419, 6.851, 24.666], [-4.419, 6.852, 21.33], [-6.066, 7.806, 23.004], [-6.059, 9.707, 24.678], [-6.074, 9.722, 21.348], [-2.203, 7.635, 17.83], [-4.932, 4.777, 17.83], [-1.102, 3.809, 17.842], [-7.683, 1.937, 17.821], [-3.827, 0.945, 17.815], [0.015, 0.004, 17.843], [-6.616, -1.898, 17.813], [-6.044, 8.56, 17.827], [-8.802, 5.727, 17.842], [-9.884, 1.28, 16.594], [-4.39, 6.989, 16.579], [-8.815, -2.539, 16.592], [-7.137, 4.156, 16.593], [-3.294, 3.177, 16.592], [-7.696, -6.345, 16.598], [-6.043, 0.327, 16.596], [-2.179, -0.647, 16.594], [-4.951, -3.486, 16.595], [-2.751, 5.394, 15.091], [-5.496, 2.551, 15.102], [-1.644, 1.584, 15.104], [-8.241, -0.315, 15.103], [-4.39, -1.264, 15.105], [-3.829, 9.208, 15.094], [-7.152, -4.121, 15.104], [-6.594, 6.367, 15.094], [-9.336, 3.505, 15.105], [-2.186, 7.616, 13.844], [-4.953, 4.77, 13.844], [-1.097, 3.806, 13.85], [-7.694, 1.91, 13.855], [-3.846, 0.961, 13.855], [0.014, 0.008, 13.852], [-6.588, -1.9, 13.855], [-6.034, 8.588, 13.847], [-8.795, 5.727, 13.852], [-9.896, 1.27, 10.987], [-4.398, 6.983, 10.987], [-8.797, -2.539, 10.987], [-7.147, 4.126, 10.987], [-3.299, 3.174, 10.987], [-7.697, -6.348, 10.987], [-6.048, 0.317, 10.987], [-2.199, -0.635, 10.987], [-4.948, -3.492, 10.987], [-9.346, 3.492, 9.731], [-3.849, 9.205, 9.731], [-8.247, -0.317, 9.731], [-6.598, 6.348, 9.731], [-2.749, 5.396, 9.731], [-7.147, -4.126, 9.731], [-5.498, 2.539, 9.731], [-1.649, 1.587, 9.731], [-4.398, -1.27, 9.731], [-2.199, 7.618, 8.235], [-4.948, 4.761, 8.235], [-1.1, 3.809, 8.235], [-7.697, 1.904, 8.235], [-3.849, 0.952, 8.235], [0.0, 0.0, 8.235], [-6.598, -1.904, 8.235], [-6.048, 8.57, 8.235], [-8.797, 5.714, 8.235], [-9.896, 1.27, 7.0], [-4.398, 6.983, 7.0], [-8.797, -2.539, 7.0], [-7.147, 4.126, 7.0], [-3.299, 3.174, 7.0], [-7.697, -6.348, 7.0], [-6.048, 0.317, 7.0], [-2.199, -0.635, 7.0], [-4.948, -3.492, 7.0]]}, "structure_after_dft": {"cell_A": [[-3.299, 11.427, 0.0], [-8.247, -8.57, 0.0], [0.0, 0.0, 31.691]], "symbols": ["W", "Se", "Se", "W", "Se", "Se", "W", "Se", "Se", "W", "Se", "Se", "W", "Se", "Se", "W", "Se", "Se", "W", "Se", "Se", "W", "Se", "Se", "W", "Se", "Se", "W", "Se", "Se", "W", "Se", "Se", "W", "Se", "Se", "W", "Se", "Se", "Te", "Te", "Te", "Te", "Te", "Te", "Te", "Te", "Te", "Pt", "Pt", "Pt", "Pt", "Pt", "Pt", "Pt", "Pt", "Pt", "Pt", "Pt", "Pt", "Pt", "Pt", "Pt", "Pt", "Pt", "Pt", "Te", "Te", "Te", "Te", "Te", "Te", "Te", "Te", "Te", "Te", "Te", "Te", "Te", "Te", "Te", "Te", "Te", "Te", "Pt", "Pt", "Pt", "Pt", "Pt", "Pt", "Pt", "Pt", "Pt", "Pt", "Pt", "Pt", "Pt", "Pt", "Pt", "Pt", "Pt", "Pt", "Te", "Te", "Te", "Te", "Te", "Te", "Te", "Te", "Te"], "positions_A": [[-7.717, -6.479, 22.925], [-7.718, -4.582, 24.599], [-7.707, -4.568, 21.266], [-9.366, -3.628, 22.934], [-9.376, -1.73, 24.61], [-9.351, -1.722, 21.278], [-11.013, -0.77, 22.933], [-11.017, 1.134, 24.6], [-11.014, 1.134, 21.266], [-6.062, -3.623, 22.947], [-6.064, -1.727, 24.63], [-6.055, -1.708, 21.309], [-7.715, -0.774, 22.966], [-7.729, 1.138, 24.625], [-7.712, 1.121, 21.301], [-9.368, 2.087, 22.94], [-9.371, 3.998, 24.596], [-9.365, 3.986, 21.262], [-4.415, -0.76, 22.972], [-4.416, 1.149, 24.63], [-4.434, 1.139, 21.307], [-6.076, 2.091, 22.965], [-6.074, 4.008, 24.609], [-6.077, 3.983, 21.277], [-7.721, 4.95, 22.932], [-7.71, 6.851, 24.603], [-7.711, 6.862, 21.27], [-1.116, -0.761, 22.936], [-1.114, 1.143, 24.6], [-1.132, 1.145, 21.267], [-2.774, 2.095, 22.946], [-2.773, 4.002, 24.602], [-2.778, 3.994, 21.268], [-4.424, 4.949, 22.933], [-4.416, 6.852, 24.598], [-4.419, 6.854, 21.26], [-6.063, 7.811, 22.937], [-6.052, 9.709, 24.615], [-6.075, 9.726, 21.285], [-2.216, 7.625, 17.802], [-4.932, 4.774, 17.803], [-1.107, 3.809, 17.81], [-7.691, 1.93, 17.783], [-3.828, 0.943, 17.775], [0.007, -0.007, 17.812], [-6.621, -1.908, 17.773], [-6.045, 8.546, 17.797], [-8.8, 5.717, 17.811], [-9.892, 1.269, 16.566], [-4.395, 6.982, 16.541], [-8.82, -2.541, 16.56], [-7.137, 4.148, 16.565], [-3.3, 3.178, 16.561], [-7.7, -6.35, 16.581], [-6.047, 0.321, 16.569], [-2.185, -0.654, 16.566], [-4.951, -3.492, 16.566], [-2.755, 5.389, 15.072], [-5.501, 2.543, 15.087], [-1.65, 1.579, 15.096], [-8.244, -0.32, 15.088], [-4.396, -1.268, 15.09], [-3.836, 9.203, 15.078], [-7.156, -4.126, 15.096], [-6.6, 6.361, 15.077], [-9.341, 3.498, 15.099], [-2.191, 7.612, 13.837], [-4.959, 4.762, 13.837], [-1.1, 3.798, 13.846], [-7.701, 1.905, 13.845], [-3.85, 0.955, 13.843], [0.008, 0.005, 13.848], [-6.594, -1.908, 13.843], [-6.042, 8.582, 13.839], [-8.804, 5.718, 13.848], [-9.896, 1.27, 11.059], [-4.398, 6.983, 11.059], [-8.797, -2.539, 11.059], [-7.147, 4.126, 11.059], [-3.299, 3.174, 11.059], [-7.697, -6.348, 11.059], [-6.048, 0.317, 11.059], [-2.199, -0.635, 11.059], [-4.948, -3.492, 11.059], [-9.346, 3.492, 9.815], [-3.849, 9.205, 9.815], [-8.247, -0.317, 9.815], [-6.598, 6.348, 9.815], [-2.749, 5.396, 9.815], [-7.147, -4.126, 9.815], [-5.498, 2.539, 9.815], [-1.649, 1.587, 9.815], [-4.398, -1.27, 9.815], [-2.199, 7.618, 8.342], [-4.948, 4.761, 8.342], [-1.1, 3.809, 8.342], [-7.697, 1.904, 8.342], [-3.849, 0.952, 8.342], [0.0, 0.0, 8.342], [-6.598, -1.904, 8.342], [-6.048, 8.57, 8.342], [-8.797, 5.714, 8.342], [-9.896, 1.27, 7.103], [-4.398, 6.983, 7.103], [-8.797, -2.539, 7.103], [-7.147, 4.126, 7.103], [-3.299, 3.174, 7.103], [-7.697, -6.348, 7.103], [-6.048, 0.317, 7.103], [-2.199, -0.635, 7.103], [-4.948, -3.492, 7.103]]}}], "run_times": ["starting structure from the learned potential PET-MAD (111 atoms): 53 s on 16 vCPUs (AMD EPYC).", "r²SCAN+rVV10 relaxation in our DFT code (111 atoms): 1,045 s on 60 vCPUs (AMD EPYC).", "r²SCAN+rVV10 single point in our DFT code (111 atoms): 255 s on 60 vCPUs (AMD EPYC).", "r²SCAN+rVV10 single points on the whole and its two parts in our DFT code (111 atoms): 220 s on 60 vCPUs (AMD EPYC)."]}